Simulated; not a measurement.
{"formula": "VNiPt3", "space_group": "C2/c", "property": "magnetic ground state among collinear orders", "method": {"name": "r²SCAN", "program": "dft", "known_error": "On metals of V to Ni other than oxides and halides in our tests, it told rightly whether a magnet has a net moment or is an antiferromagnet in 82 of 96, made strong magnets' net moments 14% too large on average, and gave moments to 13 of 22 that have no magnetic order. Its competing phases and elements may have used any of our builds. Put on one zero, their energies agreed within 0.13 meV per atom in nine of ten, but about one magnetic run in fifty ended in another state."}, "notes": ["The moments are spins alone, and a site's is that within a sphere whose radius is about 0.4 of its atom's shortest bond.", "The values with spin–orbit coupling rest on a further run, with no atom moved and the spins started along c. All the others leave it out.", "Plain r²SCAN's moments in the antiferromagnetic metals that we tested were about right where the measured ones are large, but 1 to 2 μB too high where those are about 2 μB or less. Plain r²SCAN also gives moments, small or large, to many metals that have no magnetic order."], "caution": "Some of these results are doubtful; see the notes after them.", "structure": {"cell": {"a": 4.624, "b": 13.81, "c": 4.601, "beta": 108.03}, "sites": [["V", "4e", 0, 0.1494, 0.25], ["Ni", "4e", 0, 0.3487, 0.25], ["Pt", "4e", 0, 0.5559, 0.25], ["Pt", "4e", 0, 0.749, 0.25], ["Pt", "4e", 0, 0.9437, 0.25]], "relaxed_in": "r²SCAN", "starting_structure": "a calculated one from the Alexandria database"}, "values": {"magnetic_order": "antiferromagnetic", "kind_of_order_is_decided_in_this_method": true, "net_moment_μB_per_formula_unit": 0.0, "site_moments_μB": {"V": [1.11, -1.11], "Ni": [0.68, -0.68]}, "with_spin_orbit": {"sizes_of_spin_moments_μB": {"V": 1.05, "Ni": 0.61}}, "without_it_on_the_same_k_points": {"sizes_of_spin_moments_μB": {"V": 1.1, "Ni": 0.67}}, "list_of_orders": [{"order": "the ground state's order (spins opposed in all of the Ni–V pairs at 2.71 Å, none at 2.75 Å, none at 3.71 Å and half of the V–V pairs at 4.70 Å)", "energy_meV_per_magnetic_atom": -9.5}, {"order": "spins opposed in none of the Ni–V pairs at 2.71 Å, all at 2.75 Å, none at 3.71 Å and none of the V–V pairs at 4.70 Å (0.7 μB on V)", "energy_meV_per_magnetic_atom": -7.0}, {"order": "spins opposed in none of the Ni–V pairs at 2.71 Å, all at 2.75 Å, none at 3.71 Å and all of the V–V pairs at 4.70 Å (0.7 μB on V)", "energy_meV_per_magnetic_atom": -2.3}, {"order": "Ni opposed to V (spins opposed in all of the Ni–V pairs at 2.71 Å, all at 2.75 Å, all at 3.71 Å and none of the V–V pairs at 4.70 Å) (0.4 μB on V)", "energy_meV_per_magnetic_atom": 0}]}, "ground_state": {"method": "r²SCAN", "program": "dft", "energy_above_hull_meV_per_atom": 47}, "notes_on_the_results": {"notes": ["By their coarse meshes of k-points, the list's energies can be several meV off.", "Spins are opposed in all of the Ni–V pairs at 2.71 Å and in none at 2.75 Å. The spins form alternating (111) layers, 2.7 Å apart.", "This is the lowest state found from 22 collinear starts. The list's distances and energies, per V or Ni atom, are from rougher runs with fewer k-points, on the structure relaxed from parallel spins. With the two compared states relaxed and with the full k-points, this state lies 11.4 meV per V or Ni atom below the state that parallel spins led to. Some spins of a parallel start turned over by themselves, so there is no relaxed parallel state to compare with. The list leaves out further states, from −2.2 up."]}}